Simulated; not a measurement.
{"formula": "C26H24CdF2N8O10", "space_group": "P-1", "property": "band gap", "method": {"name": "HSE06, without phonons or spin–orbit coupling, but for the values that name the coupling", "program": "dft", "known_error": "In our tests on crystals of molecules or rare-gas atoms, HSE06's gap was 2 to 4.6 eV narrower than our G₀W₀'s and 3.8 narrower than one measured band gap, though 0.3 above one edge of absorption."}, "notes": ["Coordinates of k are in the reciprocal axes of the conventional cell."], "values": {"band_gap_eV": 4.17, "gap_type": "indirect, but nearly direct", "valence_top_at": "zone-boundary point k = (0, 0, 0.5)", "conduction_bottom_at": "zone-boundary point k = (0.5, 0.5, 0)", "least_direct_gap_eV": 4.19, "least_direct_gap_at": "zone-boundary point k = (0.5, 0.5, 0)", "band_gap_with_spin_orbit_eV": 4.17}, "structure": {"cell": {"a": 7.39, "b": 8.153, "c": 12.168, "alpha": 87.89, "beta": 89.06, "gamma": 67.35}, "sites": [["Cd", "1a", 0, 0, 0], ["C", "2i", 0.1043, 0.0439, 0.2488], ["C", "2i", 0.178, 0.2562, 0.5767], ["C", "2i", 0.1827, 0.7624, 0.2309], ["C", "2i", 0.2228, 0.4251, 0.7308], ["C", "2i", 0.2234, 0.5923, 0.193], ["C", "2i", 0.2205, 0.7875, 0.3409], ["C", "2i", 0.2909, 0.0993, 0.6394], ["C", "2i", 0.2992, 0.6459, 0.4162], ["C", "2i", 0.3029, 0.4511, 0.2678], ["C", "2i", 0.3073, 0.2059, 0.9869], ["C", "2i", 0.3399, 0.4777, 0.3771], ["C", "2i", 0.362, 0.1069, 0.7397], ["C", "2i", 0.4115, 0.266, 0.8933], ["O", "2i", 0.1091, 0.2581, 0.4842], ["O", "2i", 0.1485, 0.1935, 0.9647], ["O", "2i", 0.1906, 0.5707, 0.7686], ["O", "2i", 0.276, 0.7597, 0.9337], ["O", "2i", 0.3938, 0.1749, 0.0778], ["N", "2i", 0.1109, 0.9263, 0.1757], ["N", "2i", 0.1529, 0.4105, 0.6287], ["N", "2i", 0.1665, 0.9685, 0.349], ["N", "2i", 0.3313, 0.2664, 0.7844], ["H", "2i", 0.0542, 0.1855, 0.2328], ["H", "2i", 0.0662, 0.5284, 0.59], ["H", "2i", 0.1664, 0.0413, 0.4157], ["H", "2i", 0.1938, 0.5733, 0.1086], ["H", "2i", 0.2596, 0.6931, 0.8727], ["H", "2i", 0.3226, 0.6659, 0.5014], ["H", "2i", 0.3354, 0.3178, 0.2407], ["H", "2i", 0.399, 0.7796, 0.922], ["H", "2i", 0.4053, 0.399, 0.908], ["H", "2i", 0.3999, 0.363, 0.4324], ["H", "2i", 0.4478, -0.0101, 0.7891], ["H", "2i", 0.4354, 0.8245, 0.1066], ["F", "2i", 0.3234, 0.9425, 0.594]], "relaxed_in": "r²SCAN+rVV10", "starting_structure": "a measured one from the Crystallography Open Database"}, "ground_state": {"method": "r²SCAN+rVV10", "program": "dft", "energy_above_hull_meV_per_atom": 199, "band_gap_eV": 3.31, "magnetic_order": "none"}, "notes_on_the_results": {"notes": ["Spin–orbit coupling doesn't change the gap in r²SCAN on this structure, and so is taken not to change HSE06's."]}, "run_times": {"this_property": ["HSE06 single point with band energies (71 atoms, 12 k-points, bands at 7 k-points): 79 s on 32 vCPUs (Intel Xeon).", "r²SCAN single point, 2 runs (71 atoms): 30 s (18 k-points) and 69 s (75 k-points) on 16 vCPUs (Intel Xeon).", "r²SCAN single point with band energies, 2 runs (71 atoms, 18 k-points): 41 s (bands at 52 k-points) and 70 s (bands at 65 k-points) on 16 vCPUs (Intel Xeon).", "r²SCAN+SOC single point with band energies (71 atoms, 18 k-points, with a search for the band edges over many further k-points): 52 s on 16 vCPUs (Intel Xeon).", "Together these used 1.9 vCPU-hours.", "Of these, the runs added for a study of the band edges with spin–orbit coupling (methods run: r²SCAN, r²SCAN+SOC) used 70 vCPU-minutes.", "A calculation may also rest on runs that weren't added for it."]}}